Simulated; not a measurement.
{"formula": "Pt4Cu5Al", "space_group": "P-1", "property": "relaxed structure and formation energy", "method": {"name": "r²SCAN", "program": "our DFT code", "known_error": "On alloys and other crystals with few anions or none in our tests, it missed measured formation enthalpies by 0.05 eV per atom and volumes by 1.5% on average. Its competing phases and elements may have used any of our builds. Put on one zero, their energies agreed within 0.13 meV per atom in nine of ten, but about one magnetic run in fifty ended in another state."}, "notes": ["A learned potential took the relaxation's first steps, and DFT finished it. No distortion of lower symmetry was looked for, except any that an order of spins or orbitals brings, so the crystal may be unstable against one.", "The values with spin–orbit coupling rest on a further run, with no atom moved. All the others leave it out. In our tests on six compounds, our DFT code and VASP differed by 0.01 eV per atom on average in the coupling's effect on the formation energy.", "The hull is built from a list of measured and predicted phases of these elements, in the same method. Most of those were relaxed by a learned potential and then loosely by DFT, which in a few left the potential's cell as it was.", "In our tests the cohesive energies of 22 transition metals missed by 0.4 eV per atom on average, and a compound carries its elements' errors in proportion.", "The states at the Fermi level are averaged over about 0.1 eV.", "A label such as Pt1 counts that element's sites, in the structure's order.", "The formation energy is relative to fcc Pt, fcc Cu and fcc Al.", "Our list of phases has no other structure of this formula, so none was compared."], "values": {"formation_energy_eV_per_atom": -0.378, "energy_above_hull_meV_per_atom": 29, "cohesive_energy_eV_per_atom": 4.96, "band_gap_eV": 0.0, "states_at_fermi_level_per_eV_per_atom": 0.34, "unenhanced_sommerfeld_coefficient_mJ_per_K2_per_mol_of_atoms": 0.79, "density_g_per_cm3": 14.12, "volume_Å3_per_atom": 13.23, "magnetic_order": "none", "formation_energy_with_spin_orbit_eV_per_atom": -0.359, "band_gap_with_spin_orbit_eV": 0.0, "states_at_fermi_level_with_spin_orbit_per_eV_per_atom": 0.35, "dimensions_of_bonding": 3, "is_polar": false, "nearest_neighbours_Å": {"Pt–Al": 2.53, "Cu–Cu": 2.56}, "neighbours": {"Pt1": "1 Al at 2.53 Å, 8 Cu at 2.59 to 2.71 Å and 3 Pt (1 at 2.77 and 2 at 2.81 Å) [cuboctahedron]", "Pt2": "2 Al at 2.55 and 2.66 Å, 7 Cu at 2.59 to 2.71 Å and 3 Pt (1 at 2.76 and 2 at 2.81 Å) [cuboctahedron]", "Cu1": "6 Cu (2 at 2.56, 2 at 2.58 and 2 at 2.61 Å), 2 Al at 2.64 Å and 4 Pt at 2.71 Å [cuboctahedron]", "Cu2": "4 Cu at 2.58 to 2.89 Å, 7 Pt at 2.61 to 2.67 Å and 1 Al at 2.79 Å [cuboctahedron]", "Cu3": "5 Cu at 2.56 to 2.77 Å, 6 Pt at 2.59 to 2.68 Å and 1 Al at 2.81 Å [cuboctahedron]", "Al": "6 Pt (2 at 2.53, 2 at 2.55 and 2 at 2.66 Å) and 6 Cu (2 at 2.64, 2 at 2.79 and 2 at 2.81 Å) [cuboctahedron]"}, "lowest_mixture_of_other_formulas": [{"formula": "PtCu3", "space_group": "Pm-3m", "share_of_atoms": 0.4, "formation_energy_eV_per_atom": -0.158, "structure_is_from": "the Materials Project"}, {"formula": "Pt4Cu3Al", "space_group": "I4/mmm", "share_of_atoms": 0.4, "formation_energy_eV_per_atom": -0.48, "structure_is_from": "Alexandria"}, {"formula": "Pt2CuAl", "space_group": "I4/mmm", "share_of_atoms": 0.2, "formation_energy_eV_per_atom": -0.758, "structure_is_from": "Alexandria"}], "energy_above_that_mixture_meV_per_atom": 29}, "structure": {"cell": {"a": 4.427, "b": 5.271, "c": 6.134, "alpha": 76.04, "beta": 74.06, "gamma": 78.96}, "sites": [["Pt", "2i", 0.1849, 0.7947, 0.6114], ["Pt", "2i", 0.386, 0.6032, 0.1983], ["Cu", "1a", 0, 0, 0], ["Cu", "2i", 0.2117, 0.2881, 0.601], ["Cu", "2i", 0.4108, 0.0909, 0.1976], ["Al", "1c", 0, 0.5, 0]], "relaxed_in": "r²SCAN", "before_relaxation": {"source": "a calculated one from the Alexandria database", "space_group": "P-1", "cell": {"a": 4.481, "b": 5.334, "c": 6.184, "alpha": 76, "beta": 74.16, "gamma": 78.65}, "sites": [["Pt", "2i", 0.1848, 0.7933, 0.6117], ["Pt", "2i", 0.3855, 0.6023, 0.1979], ["Cu", "1a", 0, 0, 0], ["Cu", "2i", 0.2117, 0.2873, 0.6006], ["Cu", "2i", 0.4104, 0.0905, 0.1979], ["Al", "1c", 0, 0.5, 0]]}}, "notes_on_the_results": {"notes": ["The relaxed crystal is itself among the listed phases, one from Alexandria.", "No lower state came from starting with parallel spins."]}, "run_times": {"relaxation_and_ground_state": ["The learned potential PET-MAD, first guess at the structure, which DFT may not use (10 atoms): 9 s on 4 vCPUs (AMD EPYC).", "Our DFT code, r²SCAN single point, 2 runs (10 atoms): 23 s (72 k-points, spin-polarised) and 23 s (240 k-points, light settings) on 4 vCPUs (AMD EPYC).", "Our DFT code, r²SCAN single point, 3 runs (10 atoms): from 13 s (240 k-points, spin-polarised, light settings) to 21 s (672 k-points) on 16 vCPUs (AMD EPYC), summing to 47 s.", "Our DFT code, r²SCAN relaxation, 2 runs (10 atoms, 5 steps): 16 s (294 k-points) and 34 s (672 k-points) on 16 vCPUs (AMD EPYC).", "Our DFT code, r²SCAN single point with band energies (10 atoms, 378 k-points, bands at 894 k-points): 26 s on 16 vCPUs (AMD EPYC).", "Our DFT code, r²SCAN single point with density of states (10 atoms, 140 k-points, 1,120-point k-mesh for the density of states): 14 s on 16 vCPUs (AMD EPYC).", "Our DFT code, r²SCAN+SOC single point with density of states (10 atoms, 140 k-points, 1,120-point k-mesh for the density of states): 58 s on 16 vCPUs (AMD EPYC).", "Together these used 56 vCPU-minutes."]}}